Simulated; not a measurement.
{"formula": "NiSn", "space_group": "P6_3/mmc", "property": "plasma frequency and Fermi velocity", "method": {"name": "r²SCAN", "program": "The DFT code and BoltzTraP2 26.3.1", "known_error": "In our tests on 28 metals, its plasma frequencies missed the measured ones by 13% in the median and were mostly too high, most of all in the magnets Fe and FeSn, at 1.7 and 2.6 times the measured."}, "notes": ["BoltzTraP2 interpolated the bands from 231 irreducible k-points. The sums over the Fermi surface are at 300 K, without spin–orbit coupling. The plasma frequency is Drude's, unscreened. All electrons are taken to have one mean free path λ, which isn't calculated. Correlations that make electrons heavier are left out."], "values": {"plasma_frequency_eV": 7.0, "rms_fermi_velocity_1e5_m_per_s": 8.21, "resistivity_times_mean_free_path_1e-16_ohm_m2": 8.66, "lowest_plasma_frequency_eV": 5.12, "highest_plasma_frequency_eV": 7.77, "resistivity_times_mean_free_path_along_best_axis_1e-16_ohm_m2": 7.08, "resistivity_times_mean_free_path_along_worst_axis_1e-16_ohm_m2": 15.6}, "structure": {"cell": {"a": 3.948, "c": 5.038}, "sites": [["Ni", "2a", 0, 0, 0], ["Sn", "2c", "1/3", "2/3", 0.25]], "relaxed_in": "r²SCAN", "starting_structure": "a calculated one from the Open Quantum Materials Database"}, "ground_state": {"method": "r²SCAN", "program": "dft", "energy_above_hull_meV_per_atom": 0, "magnetic_order": "none"}, "notes_on_the_results": {"notes": ["The plasma frequency is 7.77 eV in the ab plane and 5.12 along c, with a root mean square of 7.00. On their own k-mesh, these sums have 0.47 states per eV and atom at the Fermi level.", "The resistivity times λ is 7.08 × 10⁻¹⁶ Ω m² in the ab plane and 15.6 along c, with a harmonic mean of 8.66."]}, "run_times": {"this_property": ["r²SCAN single point with band energies, 3 runs (4 atoms, 800 k-points): from 8 s (bands at 95 k-points) to 10 s (bands at 320 k-points) on 4 vCPUs (AMD EPYC), summing to 26 s.", "BoltzTraP2, band interpolation and Boltzmann transport, 2 runs (4 atoms, 4 bands): 11 s (231 irreducible k-points) and 14 s (95 irreducible k-points) on 4 vCPUs (AMD EPYC).", "Together these used 3.4 vCPU-minutes."]}}